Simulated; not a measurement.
{"series": "dissociative adsorption, as the cover of the other sites changes (reaction: SiH₃CH₃(g) → SiH₂CH₃* + H*; crystal: Si; face: (001)-2×1; at the two atoms of one dimer (bare Si and bare Ge))", "what_changes": "the cover of the other sites", "about": "These values are gathered from the members' own records, and the series may have further members that aren't given here. A pair of members is compared in the methods that have both. The methods disagree on it if two put it in opposite orders, each by more than any stated margin, and it's otherwise too close to tell if one is within that margin. Signs are counted likewise. A percentage is null where the mean size is within the margin. Agreement between methods doesn't show that they're right.", "quantities": [{"quantity": "the barrier from the lowest earlier minimum on the surface to the saddle, in eV", "methods_and_checks": [{"for": ["H"], "about": "Plane-wave PAW DFT on slabs in the DFT code, with no zero-point terms. A learned potential proposed the structures, r²SCAN+rVV10 converged them, and any other method is a single point on those. This sort of step missed our check against measurements. Against 3 measured activation energies of hydrides' and HCl's sticking on Si(001) and Ge(001), with zero-point terms added and the lowest of our mechanisms for each, r²SCAN+rVV10 was off by 0.33 eV on average (98% of their mean size), and too low in each. On the same structures the error was 0.26 eV (77%) in HSE06-D3(BJ), 0.21 eV (62%) in rev-vdW-DF2, 0.19 eV (57%) in RPBE. An apparent activation energy of sticking is only a rough measure of the saddle's energy from the gas. RPBE has no dispersion term, so can put a state that dispersion binds, as it does a large adsorbed molecule, far too high. The methods' agreement is therefore also counted without it. A value “on a cluster” is a hybrid's on the slab, corrected to the named method on a cluster that is cut from it, and so isn't independent of that hybrid's."}, {"for": ["none"], "about": "Plane-wave PAW DFT on slabs in the DFT code, with no zero-point terms. A learned potential proposed the structures, r²SCAN+rVV10 converged them, and any other method is a single point on those. This sort of step missed our check against measurements. Against 3 measured activation energies of hydrides' and HCl's sticking on Si(001) and Ge(001), with zero-point terms added and the lowest of our mechanisms for each, r²SCAN+rVV10 was off by 0.33 eV on average (98% of their mean size), and too low in each. On the same structures the error was 0.26 eV (77%) in HSE06-D3(BJ), 0.21 eV (62%) in rev-vdW-DF2, 0.19 eV (57%) in RPBE. An apparent activation energy of sticking is only a rough measure of the saddle's energy from the gas. RPBE has no dispersion term, so can put a state that dispersion binds, as it does a large adsorbed molecule, far too high. The methods' agreement is therefore also counted without it."}], "members": [{"member": "H", "r²SCAN+rVV10": 0.3, "CCSD(T) on a cluster": 0.41, "HSE06-D3(BJ)": 0.34, "rev-vdW-DF2": 0.4, "RPBE": 0.41, "ωB97M-V": 0.45}, {"member": "none", "r²SCAN+rVV10": 0.42, "HSE06-D3(BJ)": 0.5, "rev-vdW-DF2": 0.51, "RPBE": 0.36}], "agreement": {"margin": 0.03, "all methods but CCSD(T) on a cluster and RPBE": {"on_each_member's_sign": {"agree": 2, "disagree": 0}, "on_each_pair's_order": {"agree": 1, "disagree": 0}}, "all methods": {"on_each_member's_sign": {"agree": 2, "disagree": 0}, "on_each_pair's_order": {"agree": 0, "disagree": 1}}, "HSE06-D3(BJ) against r²SCAN+rVV10": {"on_each_member's_sign": {"agree": 2, "disagree": 0}, "on_each_pair's_order": {"agree": 1, "disagree": 0}, "mean_difference": 0.06, "mean_absolute_difference_as_percent_of_the_mean_size": 16.7, "mean_absolute_difference_in_changes_between_members_as_percent_of_their_mean_size": 33.3}, "rev-vdW-DF2 against r²SCAN+rVV10": {"on_each_member's_sign": {"agree": 2, "disagree": 0}, "on_each_pair's_order": {"agree": 1, "disagree": 0}, "mean_difference": 0.095, "mean_absolute_difference_as_percent_of_the_mean_size": 26.4, "mean_absolute_difference_in_changes_between_members_as_percent_of_their_mean_size": 8.3}, "RPBE against r²SCAN+rVV10": {"on_each_member's_sign": {"agree": 2, "disagree": 0}, "on_each_pair's_order": {"agree": 0, "disagree": 1}, "mean_difference": 0.025, "mean_absolute_difference_as_percent_of_the_mean_size": 23.6, "mean_absolute_difference_in_changes_between_members_as_percent_of_their_mean_size": 141.7}}}, {"quantity": "the largest rise on the whole way from the reactants to the products, any desorption included, in eV", "methods_and_checks": [{"for": ["H"], "about": "Plane-wave PAW DFT on slabs in the DFT code, with no zero-point terms. A learned potential proposed the structures, r²SCAN+rVV10 converged them, and any other method is a single point on those. This sort of step missed our check against measurements. Against 3 measured activation energies of hydrides' and HCl's sticking on Si(001) and Ge(001), with zero-point terms added and the lowest of our mechanisms for each, r²SCAN+rVV10 was off by 0.33 eV on average (98% of their mean size), and too low in each. On the same structures the error was 0.26 eV (77%) in HSE06-D3(BJ), 0.21 eV (62%) in rev-vdW-DF2, 0.19 eV (57%) in RPBE. An apparent activation energy of sticking is only a rough measure of the saddle's energy from the gas. RPBE has no dispersion term, so can put a state that dispersion binds, as it does a large adsorbed molecule, far too high. The methods' agreement is therefore also counted without it. A value “on a cluster” is a hybrid's on the slab, corrected to the named method on a cluster that is cut from it, and so isn't independent of that hybrid's."}, {"for": ["none"], "about": "Plane-wave PAW DFT on slabs in the DFT code, with no zero-point terms. A learned potential proposed the structures, r²SCAN+rVV10 converged them, and any other method is a single point on those. This sort of step missed our check against measurements. Against 3 measured activation energies of hydrides' and HCl's sticking on Si(001) and Ge(001), with zero-point terms added and the lowest of our mechanisms for each, r²SCAN+rVV10 was off by 0.33 eV on average (98% of their mean size), and too low in each. On the same structures the error was 0.26 eV (77%) in HSE06-D3(BJ), 0.21 eV (62%) in rev-vdW-DF2, 0.19 eV (57%) in RPBE. An apparent activation energy of sticking is only a rough measure of the saddle's energy from the gas. RPBE has no dispersion term, so can put a state that dispersion binds, as it does a large adsorbed molecule, far too high. The methods' agreement is therefore also counted without it."}], "members": [{"member": "H", "r²SCAN+rVV10": 0.3, "CCSD(T) on a cluster": 0.41, "HSE06-D3(BJ)": 0.34, "rev-vdW-DF2": 0.4, "RPBE": 0.41, "ωB97M-V": 0.45}, {"member": "none", "r²SCAN+rVV10": 0.42, "HSE06-D3(BJ)": 0.5, "rev-vdW-DF2": 0.51, "RPBE": 0.4}], "agreement": {"margin": 0.03, "all methods but CCSD(T) on a cluster and RPBE": {"on_each_member's_sign": {"agree": 2, "disagree": 0}, "on_each_pair's_order": {"agree": 1, "disagree": 0}}, "all methods": {"on_each_member's_sign": {"agree": 2, "disagree": 0}, "on_each_pair's_order": {"agree": 0, "disagree": 0, "too_close_to_tell": 1}}, "HSE06-D3(BJ) against r²SCAN+rVV10": {"on_each_member's_sign": {"agree": 2, "disagree": 0}, "on_each_pair's_order": {"agree": 1, "disagree": 0}, "mean_difference": 0.06, "mean_absolute_difference_as_percent_of_the_mean_size": 16.7, "mean_absolute_difference_in_changes_between_members_as_percent_of_their_mean_size": 33.3}, "rev-vdW-DF2 against r²SCAN+rVV10": {"on_each_member's_sign": {"agree": 2, "disagree": 0}, "on_each_pair's_order": {"agree": 1, "disagree": 0}, "mean_difference": 0.095, "mean_absolute_difference_as_percent_of_the_mean_size": 26.4, "mean_absolute_difference_in_changes_between_members_as_percent_of_their_mean_size": 8.3}, "RPBE against r²SCAN+rVV10": {"on_each_member's_sign": {"agree": 2, "disagree": 0}, "on_each_pair's_order": {"agree": 0, "disagree": 0, "too_close_to_tell": 1}, "mean_difference": 0.045, "mean_absolute_difference_as_percent_of_the_mean_size": 18.1, "mean_absolute_difference_in_changes_between_members_as_percent_of_their_mean_size": 108.3}}}, {"quantity": "the saddle's energy from the gas, in eV", "methods_and_checks": [{"for": ["H"], "about": "Plane-wave PAW DFT on slabs in the DFT code, with no zero-point terms. A learned potential proposed the structures, r²SCAN+rVV10 converged them, and any other method is a single point on those. This sort of step missed our check against measurements. Against 3 measured activation energies of hydrides' and HCl's sticking on Si(001) and Ge(001), with zero-point terms added and the lowest of our mechanisms for each, r²SCAN+rVV10 was off by 0.33 eV on average (98% of their mean size), and too low in each. On the same structures the error was 0.26 eV (77%) in HSE06-D3(BJ), 0.21 eV (62%) in rev-vdW-DF2, 0.19 eV (57%) in RPBE. An apparent activation energy of sticking is only a rough measure of the saddle's energy from the gas. RPBE has no dispersion term, so can put a state that dispersion binds, as it does a large adsorbed molecule, far too high. The methods' agreement is therefore also counted without it. A value “on a cluster” is a hybrid's on the slab, corrected to the named method on a cluster that is cut from it, and so isn't independent of that hybrid's."}, {"for": ["none"], "about": "Plane-wave PAW DFT on slabs in the DFT code, with no zero-point terms. A learned potential proposed the structures, r²SCAN+rVV10 converged them, and any other method is a single point on those. This sort of step missed our check against measurements. Against 3 measured activation energies of hydrides' and HCl's sticking on Si(001) and Ge(001), with zero-point terms added and the lowest of our mechanisms for each, r²SCAN+rVV10 was off by 0.33 eV on average (98% of their mean size), and too low in each. On the same structures the error was 0.26 eV (77%) in HSE06-D3(BJ), 0.21 eV (62%) in rev-vdW-DF2, 0.19 eV (57%) in RPBE. An apparent activation energy of sticking is only a rough measure of the saddle's energy from the gas. RPBE has no dispersion term, so can put a state that dispersion binds, as it does a large adsorbed molecule, far too high. The methods' agreement is therefore also counted without it."}], "members": [{"member": "H", "r²SCAN+rVV10": -0.22, "CCSD(T) on a cluster": -0.1, "HSE06-D3(BJ)": -0.29, "rev-vdW-DF2": -0.08, "RPBE": 0.4, "ωB97M-V": -0.16}, {"member": "none", "r²SCAN+rVV10": -0.24, "HSE06-D3(BJ)": -0.28, "rev-vdW-DF2": -0.08, "RPBE": 0.4}], "agreement": {"margin": 0.03, "all methods but CCSD(T) on a cluster and RPBE": {"on_each_member's_sign": {"agree": 2, "disagree": 0}, "on_each_pair's_order": {"agree": 0, "disagree": 0, "too_close_to_tell": 1}}, "all methods": {"on_each_member's_sign": {"agree": 0, "disagree": 2}, "on_each_pair's_order": {"agree": 0, "disagree": 0, "too_close_to_tell": 1}}, "HSE06-D3(BJ) against r²SCAN+rVV10": {"on_each_member's_sign": {"agree": 2, "disagree": 0}, "on_each_pair's_order": {"agree": 0, "disagree": 0, "too_close_to_tell": 1}, "mean_difference": -0.055, "mean_absolute_difference_as_percent_of_the_mean_size": 23.9, "mean_absolute_difference_in_changes_between_members_as_percent_of_their_mean_size": null}, "rev-vdW-DF2 against r²SCAN+rVV10": {"on_each_member's_sign": {"agree": 2, "disagree": 0}, "on_each_pair's_order": {"agree": 0, "disagree": 0, "too_close_to_tell": 1}, "mean_difference": 0.15, "mean_absolute_difference_as_percent_of_the_mean_size": 65.2, "mean_absolute_difference_in_changes_between_members_as_percent_of_their_mean_size": null}, "RPBE against r²SCAN+rVV10": {"on_each_member's_sign": {"agree": 0, "disagree": 2}, "on_each_pair's_order": {"agree": 0, "disagree": 0, "too_close_to_tell": 1}, "mean_difference": 0.63, "mean_absolute_difference_as_percent_of_the_mean_size": 273.9, "mean_absolute_difference_in_changes_between_members_as_percent_of_their_mean_size": null}}}, {"quantity": "the adsorption energy, in eV", "methods_and_checks": [{"for": ["H"], "about": "Plane-wave PAW DFT on slabs in the DFT code, with no zero-point terms. A learned potential proposed the structures, r²SCAN+rVV10 converged them, and any other method is a single point on those. This sort of step missed our check against measurements. Against 3 measured activation energies of hydrides' and HCl's sticking on Si(001) and Ge(001), with zero-point terms added and the lowest of our mechanisms for each, r²SCAN+rVV10 was off by 0.33 eV on average (98% of their mean size), and too low in each. On the same structures the error was 0.26 eV (77%) in HSE06-D3(BJ), 0.21 eV (62%) in rev-vdW-DF2, 0.19 eV (57%) in RPBE. An apparent activation energy of sticking is only a rough measure of the saddle's energy from the gas. RPBE has no dispersion term, so can put a state that dispersion binds, as it does a large adsorbed molecule, far too high. The methods' agreement is therefore also counted without it. A value “on a cluster” is a hybrid's on the slab, corrected to the named method on a cluster that is cut from it, and so isn't independent of that hybrid's."}, {"for": ["none"], "about": "Plane-wave PAW DFT on slabs in the DFT code, with no zero-point terms. A learned potential proposed the structures, r²SCAN+rVV10 converged them, and any other method is a single point on those. This sort of step missed our check against measurements. Against 3 measured activation energies of hydrides' and HCl's sticking on Si(001) and Ge(001), with zero-point terms added and the lowest of our mechanisms for each, r²SCAN+rVV10 was off by 0.33 eV on average (98% of their mean size), and too low in each. On the same structures the error was 0.26 eV (77%) in HSE06-D3(BJ), 0.21 eV (62%) in rev-vdW-DF2, 0.19 eV (57%) in RPBE. An apparent activation energy of sticking is only a rough measure of the saddle's energy from the gas. RPBE has no dispersion term, so can put a state that dispersion binds, as it does a large adsorbed molecule, far too high. The methods' agreement is therefore also counted without it."}], "members": [{"member": "H", "r²SCAN+rVV10": -0.53, "CCSD(T) on a cluster": -0.52, "HSE06-D3(BJ)": -0.63, "rev-vdW-DF2": -0.48, "RPBE": -0.01, "ωB97M-V": -0.6}, {"member": "none", "r²SCAN+rVV10": -0.66, "HSE06-D3(BJ)": -0.77, "rev-vdW-DF2": -0.59, "RPBE": 0.04}], "agreement": {"margin": 0.03, "all methods but CCSD(T) on a cluster and RPBE": {"on_each_member's_sign": {"agree": 2, "disagree": 0}, "on_each_pair's_order": {"agree": 1, "disagree": 0}}, "all methods": {"on_each_member's_sign": {"agree": 0, "disagree": 1, "too_close_to_tell": 1}, "on_each_pair's_order": {"agree": 0, "disagree": 1}}, "HSE06-D3(BJ) against r²SCAN+rVV10": {"on_each_member's_sign": {"agree": 2, "disagree": 0}, "on_each_pair's_order": {"agree": 1, "disagree": 0}, "mean_difference": -0.105, "mean_absolute_difference_as_percent_of_the_mean_size": 17.6, "mean_absolute_difference_in_changes_between_members_as_percent_of_their_mean_size": 7.7}, "rev-vdW-DF2 against r²SCAN+rVV10": {"on_each_member's_sign": {"agree": 2, "disagree": 0}, "on_each_pair's_order": {"agree": 1, "disagree": 0}, "mean_difference": 0.06, "mean_absolute_difference_as_percent_of_the_mean_size": 10.1, "mean_absolute_difference_in_changes_between_members_as_percent_of_their_mean_size": 15.4}, "RPBE against r²SCAN+rVV10": {"on_each_member's_sign": {"agree": 0, "disagree": 1, "too_close_to_tell": 1}, "on_each_pair's_order": {"agree": 0, "disagree": 1}, "mean_difference": 0.61, "mean_absolute_difference_as_percent_of_the_mean_size": 102.5, "mean_absolute_difference_in_changes_between_members_as_percent_of_their_mean_size": 138.5}}}, {"quantity": "the reaction energy, in eV", "methods_and_checks": [{"for": ["H"], "about": "Plane-wave PAW DFT on slabs in the DFT code, with no zero-point terms. A learned potential proposed the structures, r²SCAN+rVV10 converged them, and any other method is a single point on those. This sort of step missed our check against measurements. Against 3 measured activation energies of hydrides' and HCl's sticking on Si(001) and Ge(001), with zero-point terms added and the lowest of our mechanisms for each, r²SCAN+rVV10 was off by 0.33 eV on average (98% of their mean size), and too low in each. On the same structures the error was 0.26 eV (77%) in HSE06-D3(BJ), 0.21 eV (62%) in rev-vdW-DF2, 0.19 eV (57%) in RPBE. An apparent activation energy of sticking is only a rough measure of the saddle's energy from the gas. RPBE has no dispersion term, so can put a state that dispersion binds, as it does a large adsorbed molecule, far too high. The methods' agreement is therefore also counted without it. A value “on a cluster” is a hybrid's on the slab, corrected to the named method on a cluster that is cut from it, and so isn't independent of that hybrid's."}, {"for": ["none"], "about": "Plane-wave PAW DFT on slabs in the DFT code, with no zero-point terms. A learned potential proposed the structures, r²SCAN+rVV10 converged them, and any other method is a single point on those. This sort of step missed our check against measurements. Against 3 measured activation energies of hydrides' and HCl's sticking on Si(001) and Ge(001), with zero-point terms added and the lowest of our mechanisms for each, r²SCAN+rVV10 was off by 0.33 eV on average (98% of their mean size), and too low in each. On the same structures the error was 0.26 eV (77%) in HSE06-D3(BJ), 0.21 eV (62%) in rev-vdW-DF2, 0.19 eV (57%) in RPBE. An apparent activation energy of sticking is only a rough measure of the saddle's energy from the gas. RPBE has no dispersion term, so can put a state that dispersion binds, as it does a large adsorbed molecule, far too high. The methods' agreement is therefore also counted without it."}], "members": [{"member": "H", "r²SCAN+rVV10": -2.18, "CCSD(T) on a cluster": -2.28, "HSE06-D3(BJ)": -2.28, "rev-vdW-DF2": -1.91, "RPBE": -1.39, "ωB97M-V": -2.3}, {"member": "none", "r²SCAN+rVV10": -2.05, "HSE06-D3(BJ)": -2.12, "rev-vdW-DF2": -1.76, "RPBE": -1.28}], "agreement": {"margin": 0.03, "all methods but CCSD(T) on a cluster and RPBE": {"on_each_member's_sign": {"agree": 2, "disagree": 0}, "on_each_pair's_order": {"agree": 1, "disagree": 0}}, "all methods": {"on_each_member's_sign": {"agree": 2, "disagree": 0}, "on_each_pair's_order": {"agree": 1, "disagree": 0}}, "HSE06-D3(BJ) against r²SCAN+rVV10": {"on_each_member's_sign": {"agree": 2, "disagree": 0}, "on_each_pair's_order": {"agree": 1, "disagree": 0}, "mean_difference": -0.085, "mean_absolute_difference_as_percent_of_the_mean_size": 4.0, "mean_absolute_difference_in_changes_between_members_as_percent_of_their_mean_size": 23.1}, "rev-vdW-DF2 against r²SCAN+rVV10": {"on_each_member's_sign": {"agree": 2, "disagree": 0}, "on_each_pair's_order": {"agree": 1, "disagree": 0}, "mean_difference": 0.28, "mean_absolute_difference_as_percent_of_the_mean_size": 13.2, "mean_absolute_difference_in_changes_between_members_as_percent_of_their_mean_size": 15.4}, "RPBE against r²SCAN+rVV10": {"on_each_member's_sign": {"agree": 2, "disagree": 0}, "on_each_pair's_order": {"agree": 1, "disagree": 0}, "mean_difference": 0.78, "mean_absolute_difference_as_percent_of_the_mean_size": 36.9, "mean_absolute_difference_in_changes_between_members_as_percent_of_their_mean_size": 15.4}}}]}